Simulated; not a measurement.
{"formula": "EuRuGeSi", "space_group": "P2_1/m", "property": "relaxed structure and formation energy", "method": {"name": "r²SCAN", "program": "dft", "known_error": "On alloys and other crystals with few anions or none in our tests, it missed measured formation enthalpies by 0.05 eV per atom and volumes by 1.5% on average. Its competing phases and elements may have used any of our builds. Put on one zero, their energies agreed within 0.13 meV per atom in nine of ten, but about one magnetic run in fifty ended in another state."}, "notes": ["A learned potential took the relaxation's first steps, and DFT finished it. No distortion of lower symmetry was looked for, except any that an order of spins or orbitals brings, so the crystal may be unstable against one.", "The hull is built from a list of measured and predicted phases of these elements, in the same method. Most of those were relaxed by a learned potential and then loosely by DFT, which in a few left the potential's cell as it was.", "In our tests the cohesive energies of 22 transition metals missed by 0.4 eV per atom on average, and a compound carries its elements' errors in proportion.", "The states at the Fermi level are averaged over about 0.1 eV.", "Our list of phases has no other structure of this formula, so none was compared.", "r²SCAN puts Eu's filled 4f levels too high, which narrows the gap of a compound of divalent Eu or closes it, and its volume can be 5% too small. It also binds trivalent Eu too weakly, by about 0.6 eV for each Eu atom beyond its usual error, in our test against measurement.", "r²SCAN can choose the wrong magnetic order in a metal."], "values": {"formation_energy_eV_per_atom": -0.776, "energy_above_hull_meV_per_atom": 0, "cohesive_energy_eV_per_atom": 5.03, "band_gap_eV": 0.0, "states_at_fermi_level_per_eV_per_atom": 0.62, "unenhanced_sommerfeld_coefficient_mJ_per_K2_per_mol_of_atoms": 1.46, "density_g_per_cm3": 7.7, "volume_Å3_per_atom": 19.08, "magnetic_order": "antiferromagnetic", "kind_of_order_is_decided_in_this_method": true, "net_moment_μB_per_formula_unit": 0.0, "dimensions_of_bonding": 3, "is_polar": false, "nearest_neighbours_Å": {"Ru–Si": 2.36, "Ru–Ge": 2.47, "Eu–Si": 3.04}, "neighbours": {"Eu": "3 Si (1 at 3.04 and 2 at 3.17 Å), 6 Ge at 3.16 to 3.37 Å and 3 Ru (2 at 3.32 and 1 at 3.40 Å) [1 more Si at 3.79 Å]", "Ru": "4 Si (2 at 2.36, 1 at 2.38 and 1 at 2.44 Å), 1 Ge at 2.47 Å, 2 Ru at 3.07 Å and 3 Eu (2 at 3.32 and 1 at 3.40 Å)", "Ge": "1 Ru at 2.47 Å, 2 Ge at 2.58 Å and 6 Eu at 3.16 to 3.37 Å", "Si": "4 Ru (2 at 2.36, 1 at 2.38 and 1 at 2.44 Å), 2 Si at 2.56 Å and 3 Eu (1 at 3.04 and 2 at 3.17 Å) [1 more Eu at 3.79 Å]"}, "shortest_distances_of_other_pairs_Å": {"Eu–Eu": 3.9, "Ge–Si": 3.91}, "lowest_mixture_of_other_formulas": [{"formula": "EuRu2Si2", "space_group": "I4/mmm", "share_of_atoms": 0.5, "formation_energy_eV_per_atom": -0.821, "structure_is_from": "the Materials Project"}, {"formula": "Eu3Ge5", "space_group": "Cmcm", "share_of_atoms": 0.4, "formation_energy_eV_per_atom": -0.666, "structure_is_from": "the Materials Project"}, {"formula": "RuSi", "space_group": "P2_13", "share_of_atoms": 0.1, "formation_energy_eV_per_atom": -0.66, "structure_is_from": "the Materials Project"}], "energy_above_that_mixture_meV_per_atom": -34}, "structure": {"cell": {"a": 4.528, "b": 4.083, "c": 8.45, "beta": 102.25}, "sites": [["Eu", "2e", 0.086, 0.25, 0.201], ["Ru", "2e", 0.3785, 0.25, 0.6062], ["Ge", "2e", 0.4578, 0.25, 0.9041], ["Si", "2e", 0.8315, 0.25, 0.5061]], "relaxed_in": "r²SCAN", "before_relaxation": {"source": "a guess, made by putting other elements into another crystal's structure, and relaxing or resizing it with learned potentials", "space_group": "P2_1/m", "cell": {"a": 4.51, "b": 4.107, "c": 8.449, "beta": 102.82}, "sites": [["Eu", "2e", 0.0862, 0.25, 0.202], ["Ru", "2e", 0.3806, 0.25, 0.6059], ["Ge", "2e", 0.465, 0.25, 0.9044], ["Si", "2e", 0.8329, 0.25, 0.5055]]}}, "notes_on_the_results": {"notes": ["The formation energy is relative to distorted bcc Eu (antiferromagnetic in r²SCAN), hcp Ru, diamond Ge and diamond Si.", "The relaxed crystal is itself among the listed phases, one built by analogy with a form of LaRuGeSi."]}, "run_times": {"relaxation_and_ground_state": ["The learned potential PET-OMat, first guess at the structure, which DFT may not use (8 atoms): 6 s on 4 vCPUs (AMD EPYC).", "r²SCAN single point, 4 runs (8 atoms, spin-polarised): from 16 s (60 k-points) to 31 s (224 k-points, light settings) on 4 vCPUs (Intel Xeon), summing to 96 s.", "r²SCAN single point, 11 runs (spin-polarised): from 15 s to 32 s (both of those: 16 atoms, 112 k-points, light settings) on 16 vCPUs (Intel Xeon), summing to 4.0 min.", "r²SCAN relaxation, 2 runs (spin-polarised): 25 s (8 atoms, 240 k-points, 6 steps) and 50 s (16 atoms, 300 k-points, 4 steps) on 16 vCPUs (Intel Xeon).", "r²SCAN single point with band energies (16 atoms, 300 k-points, bands at 226 k-points, spin-polarised): 1.8 min on 16 vCPUs (Intel Xeon).", "Together these used 2.0 vCPU-hours."]}}